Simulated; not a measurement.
{"formula": "LaAsS", "space_group": "Pnma", "property": "dilute substitutional solute", "of": {"solute": "Cr"}, "method": {"name": "r²SCAN supercell, relaxed in a fixed cell and corrected for its strain", "program": "dft", "known_error": "In pure non-magnetic metals, plain r²SCAN missed 22 measured heats of solution by 0.13 eV on average and up to 0.5, 32 changes of volume by 0.6 Å³ and up to 3.8, with transition metals' the worst, and 18 bindings with a vacancy by 0.07 eV and up to 0.2, and all three heats at saturation were 0.3 to 0.7 eV too high; no compound was checked."}, "notes": ["One atom of Cr took the place of one of As or La or S in a supercell of 96 atoms that repeats every 11.4 Å, and the atoms were relaxed in the fixed cell. Each of three unlike sites was calculated."], "caution": "Some of these results are doubtful; see the notes after them.", "structure": {"cell": {"a": 17.784, "b": 3.975, "c": 4.083}, "sites": [["La", "4c", 0.1464, 0.25, 0.2305], ["As", "4c", 0.0025, 0.25, 0.6965], ["S", "4c", 0.3142, 0.25, 0.2335]], "relaxed_in": "r²SCAN", "starting_structure": "a calculated one from the Materials Project"}, "values": {"replaces": "As", "heat_of_solution_from_its_element_eV": 1.26, "chemical_potential_of_the_replaced_atom_for_that_heat_from_its_element_eV": -0.42, "heat_of_solution_at_saturation_eV": 1.65, "change_of_volume_Å3_per_solute_atom": 3.6, "solute_moment_μB": 3.9}, "ground_state": {"method": "r²SCAN", "program": "dft", "energy_above_hull_meV_per_atom": 0, "magnetic_order": "none"}, "notes_on_the_results": {"notes": ["Its heat of solution on As is 1.26 eV, counted from antiferromagnetic bcc Cr (space group Im-3m). That is for the growth of the host that favours the solute most, with a chemical potential, counted from the element at 0 K, of −0.42 eV for As, in equilibrium with solid La₂S₃ from the Materials Project and solid LaAs from the Materials Project. The heat would be 1.49 eV on La and 2.54 eV on S, in the growth that favours each. So those differences needn't be site preferences. The Cr prefers the site of As to that of S by 1.28 eV where the host is grown poorest in As, the site of La to that of As by 0.20 eV where it is poorest in La, and the site of As to that of La by 0.72 eV where it is poorest in S. At saturation the heat on As is 1.65 eV, with chemical potentials, counted from the elements at 0 K, of −0.38 eV for Cr and −0.42 eV for As, in equilibrium with solid La₂S₃ from the Materials Project, solid CrAs from the Materials Project and solid LaAs from the Materials Project. The higher the heat at saturation, the less dissolves. r²SCAN puts the magnetic metal Cr too low in energy beside many of its compounds, so a heat that is counted from it may be some tenths of an eV too high, above all where the solute loses its moment.", "With the Cr on As, relaxing moves the nearest atoms: 2 As by 0.13 Å outwards. The Cr ends 0.26 Å off the site, and as nearest neighbours has 4 As at 2.70 to 2.85 Å. By the cell's stress and the host's bulk modulus, each atom of Cr would swell the crystal by 3.6 Å³, or 15% of a mean atom's volume. The Cr has a moment of 3.87 μB. A real solute's may fluctuate or be screened, which this calculation can't show, and its size and heat depend on it. The cell has a net moment of 4.73 μB, along the solute's.", "On La the Cr would change the volume by −4.6 Å³, ends 0.73 Å off the site, has a moment of 3.19 μB, and has 3 S at 2.41 to 2.52 Å and 1 As at 2.71 Å.", "With the Cr on S, a check fails. With the atom put back, the supercell doesn't return to the crystal's state, but stays 0.24 eV above it. It seems to shift the Fermi level of so small a supercell, which can make its energy far too high. That bears only on a much dearer site's figure.", "No site between the atoms was calculated. Each cell was relaxed again after the Cr had been pushed 0.3 Å off its place, so that no symmetry could hold it. That gained no more than 0.02 eV. A lower form may still have been missed. Zero-point motion and the entropy of vibrations are left out.", "Only the neutral solute was calculated. The host's bands only touch or overlap slightly, so the real crystal may have a gap, and a charged solute may then cost less.", "The remaining notes are on the crystal's structure and ground state.", "Learned potentials relaxed some other structures of this formula and put them higher, and DFT didn't calculate them, so one may still be lower.", "The ground state's bands, in r²SCAN, touch or overlap only slightly, and that functional can close a real gap."]}, "run_times": {"this_property": ["Choice of a supercell: 3 s on 16 vCPUs (AMD EPYC).", "r²SCAN single point, 3 runs (12 atoms, 256 k-points): 28 to 30 s each on 4 vCPUs (AMD EPYC), summing to 86 s.", "r²SCAN single point, 7 runs (96 atoms): from 58 s (4 k-points, spin-polarised) to 8.2 min (32 k-points, spin-polarised) on 16 vCPUs (AMD EPYC), summing to 26 min.", "r²SCAN relaxation in a fixed cell, 12 runs (96 atoms, 4 k-points): from 30 s (5 steps) to 5.8 min (31 steps) on 16 vCPUs (AMD EPYC), summing to 29 min.", "Together these used 15 vCPU-hours.", "Its runs, timed or not, include those on the perfect crystal, but not any shared ones behind its elements' energies and its competing phases."]}}